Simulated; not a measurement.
{"formula": "TeSe2", "space_group": "C2", "property": "effective masses", "method": {"name": "r²SCAN+rVV10 without spin–orbit coupling or phonons, as the bare bands' conductivity masses, averaged over each edge's carriers at 300 K", "program": "The DFT code and BoltzTraP2 26.3.1", "known_error": "In our tests against HSE06 with spin–orbit coupling, r²SCAN's mean masses were 8% off for the electrons of 12 semiconductors and 13% off for the holes of nine, which were mostly too light."}, "notes": ["A carrier's mass is the harmonic mean over directions.", "The distance to the next band is the least at one k-point, among the states within 0.1 eV of the edge.", "Spin–orbit coupling on its heavy atoms can change the masses markedly.", "Coordinates of k are in the reciprocal axes of the conventional cell.", "The remaining notes are on the crystal's structure and ground state.", "Without spin–orbit coupling, a narrow gap in r²SCAN+rVV10 of a compound of Sb, Te, Hg or Tl can be too wide as well as too narrow."], "values": {"electron_mass_mₑ": 0.16, "electron_masses_by_direction_mₑ": {"at 29° from the normal to the ab plane": 0.1, "at 29° from a": 0.21, "along b": 0.25}, "electron_density_of_states_mass_mₑ": 0.25, "effective_density_of_conduction_states_at_300_K_per_cm3": 3.2e+18, "conduction_bottom_at": "near k = (1, 0.33, −0.5)", "distance_to_the_next_conduction_band_eV": 1.56, "hole_mass_mₑ": 0.31, "hole_masses_by_direction_mₑ": {"at 9° from the normal to the ab plane": 0.2, "along b": 0.4, "at 9° from a": 0.46}, "hole_density_of_states_mass_mₑ": 1.9, "effective_density_of_valence_states_at_300_K_per_cm3": 6.7e+19, "valence_top_at": "near k = (0.83, 0.37, 0.47)", "distance_to_the_next_valence_band_eV": 0.02}, "structure": {"cell": {"a": 7.6, "b": 4.257, "c": 5.345, "beta": 91.11}, "sites": [["Te", "2a", 0, 0, 0], ["Se", "4c", 0.1157, 0.6172, 0.6599]], "relaxed_in": "r²SCAN+rVV10", "starting_structure": "a calculated one from the Materials Project"}, "ground_state": {"method": "r²SCAN+rVV10", "program": "dft", "energy_above_hull_meV_per_atom": 0, "magnetic_order": "none"}, "notes_on_the_results": {"notes": ["The interpolation failed our checks on a uniform k-mesh of 600 points, so these masses are from one of 1,680, with any finer points near the band edges."]}, "run_times": {"this_property": ["r²SCAN+rVV10 single point with band energies, 10 runs (3 atoms, 120 k-points): from 5 s (bands at 2 k-points) to 20 s (bands at 447 k-points) on 4 vCPUs (AMD EPYC), summing to 2.0 min.", "r²SCAN+rVV10 single point with band energies, 2 runs (3 atoms, 120 k-points): 7 s (bands at 765 k-points) and 9 s (bands at 773 k-points) on 16 vCPUs (AMD EPYC).", "BoltzTraP2, band interpolation and Boltzmann transport (3 atoms, 4 bands, 667 irreducible k-points): 7 s on 4 vCPUs (AMD EPYC).", "BoltzTraP2, band interpolation and Boltzmann transport (3 atoms, 4 bands, 1,953 irreducible k-points): 55 s on 32 vCPUs (AMD EPYC).", "Together these used 42 vCPU-minutes."]}}